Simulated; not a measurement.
{"material": "amorphous Si₇₉B₁₁Li₁₀ oxide", "nominal_atomic_percent": {"B": 3.94, "Li": 3.58, "O": 64.22, "Si": 28.26}, "how_its_cells_were_made": "The learned potential PET-MAD-S 1.6 cooled 6 melts of about 100 atoms (starting temperature 4400 to 4500 K) at 120 K/ps, with its pressure corrected to DFT's, to 45% of their starting temperature, and then to 300 K in a few ps. VASP, in r²SCAN+rVV10 without spin, then relaxed each glass's atoms and volume at 0 K. Springs kept the hot anions from pairing. So fast a quench leaves more disorder than a real glass has, and the composition may really crystallise or unmix.", "cell": "Number 1 of 6. One cell's values scatter about the glass's.", "atoms_in_the_cell": {"B": 4, "Li": 4, "O": 64, "Si": 28}, "structure": {"method": "A learned potential's quench, last relaxed in r²SCAN+rVV10 by our DFT code.", "cubic_cell_side_angstrom": 11.465, "positions_angstrom": {"B": [[11.4, 10.61, 9.97], [1.81, 10.35, 3.62], [5.23, 7.9, 1.19], [3.39, 1.04, 6.57]], "Li": [[7.55, 8.83, 1.84], [3.89, 10.19, 7.5], [3.53, 2.53, 4.04], [4.52, 3.69, 0.83]], "O": [[0.41, 1.37, 4.46], [8.76, 1.17, 0.38], [5.18, 1.0, 3.89], [11.0, 0.02, 10.95], [6.32, 3.48, 0.0], [4.16, 11.4, 6.1], [4.43, 8.52, 7.25], [5.62, 8.17, 2.45], [10.48, 5.93, 2.35], [1.05, 4.36, 1.99], [1.04, 2.04, 9.13], [11.1, 5.61, 6.73], [1.88, 9.1, 4.18], [4.96, 9.82, 4.24], [5.21, 3.46, 9.07], [4.33, 5.31, 10.73], [10.63, 9.52, 9.66], [10.05, 0.84, 2.61], [0.03, 3.0, 6.46], [7.46, 1.37, 2.55], [8.9, 8.49, 8.0], [2.78, 4.79, 8.77], [0.4, 4.56, 9.71], [9.25, 9.99, 5.9], [10.78, 2.65, 11.04], [6.91, 6.01, 10.66], [6.2, 8.22, 0.27], [1.02, 1.72, 1.95], [8.31, 10.39, 1.84], [3.91, 7.74, 9.76], [9.25, 3.97, 5.78], [11.46, 4.61, 4.37], [1.92, 3.09, 11.38], [7.45, 0.1, 4.86], [3.13, 2.08, 5.85], [9.7, 1.11, 5.84], [0.69, 10.73, 2.97], [2.85, 11.25, 3.75], [0.5, 0.5, 7.01], [6.73, 1.34, 9.55], [3.36, 3.06, 2.16], [1.09, 10.85, 9.27], [3.79, 7.35, 4.19], [5.04, 5.98, 8.2], [1.97, 6.37, 10.82], [4.01, 7.35, 0.92], [1.38, 6.63, 3.3], [6.36, 8.05, 9.07], [9.37, 1.23, 9.3], [8.09, 6.69, 3.03], [8.52, 4.99, 0.87], [7.18, 5.32, 5.07], [11.09, 8.23, 6.61], [7.91, 3.78, 9.78], [1.09, 6.84, 8.41], [8.1, 10.46, 9.65], [2.95, 0.65, 7.88], [8.67, 4.14, 3.26], [8.53, 8.09, 10.55], [7.04, 2.71, 4.79], [8.85, 7.4, 5.53], [7.79, 0.24, 7.4], [1.77, 7.02, 5.85], [6.38, 7.76, 4.83]], "Si": [[10.83, 4.31, 5.83], [1.53, 5.65, 9.4], [4.37, 4.85, 9.12], [7.99, 0.46, 8.97], [8.64, 0.44, 1.86], [6.79, 1.3, 4.0], [9.07, 9.17, 9.46], [8.02, 3.98, 4.75], [0.39, 5.38, 3.01], [4.29, 11.24, 4.49], [4.9, 7.62, 8.42], [6.99, 7.59, 10.46], [9.98, 1.27, 10.82], [1.89, 3.03, 1.57], [8.95, 5.44, 2.36], [7.53, 4.62, 11.14], [2.19, 7.53, 4.38], [3.53, 6.74, 10.95], [6.51, 2.9, 9.88], [9.5, 8.52, 6.51], [0.54, 6.93, 6.89], [11.27, 1.48, 5.94], [8.57, 11.45, 6.0], [1.4, 0.69, 8.35], [0.69, 3.08, 10.31], [5.1, 8.26, 4.0], [0.14, 0.81, 2.96], [7.64, 6.81, 4.64]]}}, "density": {"method": "The volume that VASP's r²SCAN+rVV10 gave after the learned potential's quench.", "known_error": "It was 4% from the measured density (root mean square) in 45 oxide glasses and dense films.", "g_per_cm3": 2.07}, "thermal_conductivity": {"method": "Calculated by the harmonic theory of Allen and Feldman, in r²SCAN+rVV10 without spin, by our plane-wave PAW DFT code. That relaxed the cell's atoms again at its volume, to 0.003 eV/Å, and found its force constants by perturbation theory, at 500 eV and Γ. They were interpolated to 4×4×4 wavevectors, with the long-ranged forces of the Born charges. A mode's diffusivity sums its couplings to the others by the heat flux, and we gave that sum's delta function a Gaussian's standard deviation of 1.5 meV, which is four spacings of the lower half of the modes. The modes have Bose–Einstein statistics, and the structure is frozen at every temperature. Anharmonicity, the long free paths of sound waves, any electrons' heat and a film's interfaces are left out.", "known_error": "It usually reads low, and it failed its check on films. For about 55 bulk oxide glasses at room temperature, it gave a median 0.8 of the measured value, and 0.65 to 1.1 for eight in ten. About a quarter of those were measured as diffusivities, which we multiplied by our own heat capacities. For 19 oxide and nitride films the median was 0.8 too, but that range was 0.5 to 1.6, and it predicted the changes between one laboratory's films no better than assuming none. In–Zn and In–Ga–Zn oxides read 0.45 to 0.75, and no oxide of Hf or Zr could be checked. Other temperatures are nearly unchecked, and the cold values can be much lower still, as Si₃N₄'s was at 100 K.", "at_300_k_w_per_m_k": 0.758, "along_x_y_and_z_at_300_k_w_per_m_k": [0.77, 0.765, 0.74], "by_temperature_w_per_m_k": {"100 K": 0.373, "150 K": 0.52, "200 K": 0.625, "250 K": 0.701, "300 K": 0.758, "400 K": 0.838, "500 K": 0.889, "600 K": 0.922}}, "dielectric_response": {"method": "Perturbation theory in r²SCAN+rVV10 by our DFT code, on a shifted 2×2×2 mesh, with the ions' part from the harmonic modes at Γ. One soft mode can dominate that part in a cell.", "known_error": "These weren't themselves checked against measurements. In 356 oxide cells both constants were a median 2% above those of a method in VASP, whose static constant erred by about 25% against measured oxides. That one was 1.6 to 1.8 times too high for five of nine films with much La or Zr, and only 0.4 to 0.6 of the four highest measured constants, those of Nb₂O₅, SrTa₂O₆, LaLuO₃ and a bismuth borate.", "electronic_dielectric_constant": 2.09, "static_dielectric_constant": 3.92, "mean_born_charges_e": {"B": 2.1, "Li": 1.05, "O": -1.57, "Si": 3.13}}, "run_times": ["r²SCAN+rVV10 relaxation, perturbation theory with a field and Allen–Feldman sums in our DFT code (100 atoms): 431 s on 16 vCPUs (AMD EPYC)."]}